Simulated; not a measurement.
{"material": "amorphous SiO₂/largely crystalline HfO₂ with an oxide layer of 50% Nb and 50% Tm", "family": "dipole layers between amorphous silica and largely crystalline hafnia", "design": {"dopant": "Tm", "codopant": "Nb", "share": 50}, "added_cations_1e14_per_cm2": {"Nb": 3.63, "Tm": 3.63}, "method": "Learned potentials made this structure. NEP89 quenched the two films, and PET-MAD relaxed them, and then, with every mass set to 25 u, melted the middle of the stack at 5000 K, held it at 3200 K for 4.5 ps, cooled it to 1400 K in 9 ps and then to 100 K, and relaxed it. r²SCAN in our DFT code at 500 eV (PAW, Γ point, dipole correction) then relaxed it for up to 12 steps, towards 0.12 eV/Å. Atoms tagged 0 stayed where the potentials put them, and those tagged 2 moved as one body. The undoped stacks' and crystalline oxides' values were calculated beforehand in our DFT code, with the same PAW files. A threshold shift is the vacuum step of a blank, which is the same stack with a layer of HfO₂, less this stack's. The learned potential is poor for open 4f shells, so it melted Lu in place of Tm, and only the DFT relaxation tells the two apart. There Tm is trivalent, with its 4f electrons held in the core, so their levels are left out of the gap.", "check_against_measurements": "This method missed its check: for six elements, differences between mean shifts were 0.32 V off, where 0.25 was allowed and predicting no change gives 0.44. That supports a large change's direction, and not its size. The other quantities are unchecked. No measured shift was compared for Nb. No measured shift was compared for Tm.", "limits": "There is no silicon channel, gate metal or fixed charge, and the layer was put at the interface by hand. The potentials have no explicit long-range electrostatics. PET-MAD's energies favour large dipoles more than r²SCAN's do, so it probably exaggerates differences between layers. The slab's free faces can set its gap. The melt's height is fixed by an assumed volume for each oxide, which the added thickness mostly repeats.", "note": "This is one small glass. Its step scatters from glass to glass by 0.6 to 1.2 V, depending on the layer, so only the mean of many is a prediction. A state's shares are as our DFT code divides it among the atoms, and another division would give other shares.", "caution": "Some of these results are doubtful; see the notes after them.", "zero_of_the_shifts": "The blank only adds HfO₂ to HfO₂, which should shift nothing, yet its vacuum step lies 0.26 ± 0.05 V from that of the stack with no layer, for an unknown cause. So the zero of these shifts is unsure by about that much, and those from the blank were mostly more negative than the measured ones. This layer's mean shift is negative from the blank and positive from the stack with no layer, so the calculation doesn't show which way it moves a threshold.", "threshold_shift_of_all_cells_V": {"mean": -0.153, "standard_error": 0.073, "cells": 128, "mean_from_the_stack_with_no_layer": 0.112}, "r2SCAN": {"vacuum_step_hafnia_less_silica_eV": -1.935, "slab_gap_eV": 3.796, "highest_filled_state_shares": {"Si": 0.01, "O": 0.96, "Hf": 0.02, "Nb": 0.01, "Tm": 0.01}, "lowest_empty_state_shares": {"Si": 0.01, "O": 0.33, "Hf": 0.05, "Nb": 0.6, "Tm": 0.02}, "threshold_shift_V": -0.467, "largest_force_left_eV_per_angstrom": 0.097, "dopants": {"Nb": {"effective_coordination_number": 4.36, "oxygen_bond_angstrom": 1.905, "share_of_its_oxygens_on_Si": 0.17, "share_of_its_oxygens_on_Hf": 0.44}, "Tm": {"effective_coordination_number": 5.4, "oxygen_bond_angstrom": 2.219, "share_of_its_oxygens_on_Si": 0.15, "share_of_its_oxygens_on_Hf": 0.5}}, "Si_O_Si_bridges": 45, "oxygens_on_one_Si": 6, "O_O_bonds": 0}, "structure_from_the_learned_potentials": {"cell_angstrom": [10.5, 10.5, 29.0], "elements": "Si O O O O O Si Si Si O O Si O O O O Si O Si O O Si Si O O O Si O O Si O O Si Si O Si O Si O O Si Si Si O O O O O Si O O O O O O O O O Si O O O Si O Si O Si O O O Si O Hf Hf Hf O O O O O O O O O O O O Hf Hf Hf O O Hf Hf Hf O Hf Hf O Hf Hf O O O O O Hf O O O Hf Hf O Hf O O O Hf O Hf O O O O O O O O Hf O O O O O O Hf Hf Hf O Hf O O O O O O Nb O O O O Tm O O Tm O Tm Tm Nb O Nb O O O O Nb O O", "tags": "111000101110100101011000000101000111100011001001010100101011011010010101222211222112211111121122212121211122111121112212211112222212212122211122111111111111111111111111", "positions_angstrom": [[9.132, 5.912, 11.015], [8.943, 5.209, 9.588], [4.699, 9.791, 9.863], [1.648, 9.165, 5.379], [3.771, 7.743, 5.001], [7.476, 1.032, 5.642], [2.559, 2.199, 11.878], [8.667, 5.42, 8.055], [6.414, 4.848, 11.896], [1.518, 0.921, 12.031], [5.908, 3.684, 10.894], [5.131, 8.196, 5.788], [9.851, 9.609, 11.758], [7.151, 5.95, 7.935], [3.136, 3.356, 6.944], [7.692, 0.903, 14.304], [9.757, 3.975, 6.033], [8.023, 5.128, 11.924], [4.71, 3.02, 6.916], [3.701, 2.128, 10.66], [1.751, 4.41, 9.136], [0.182, 9.459, 5.995], [2.316, 7.725, 5.698], [6.136, 0.165, 7.664], [9.752, 8.157, 5.658], [8.655, 4.036, 7.222], [6.038, 0.501, 6.105], [1.959, 9.445, 10.563], [9.465, 2.635, 5.228], [1.583, 4.822, 10.743], [4.958, 1.707, 5.978], [1.26, 6.576, 5.278], [10.224, 6.617, 5.843], [3.5, 8.914, 10.522], [5.531, 6.158, 11.479], [5.182, 2.5, 10.061], [9.214, 0.387, 16.508], [5.891, 5.716, 6.946], [1.317, 1.88, 8.246], [0.708, 3.971, 6.75], [6.167, 10.374, 9.331], [4.032, 6.581, 11.973], [0.189, 0.71, 8.405], [9.818, 6.382, 7.414], [7.345, 9.375, 12.641], [0.458, 9.828, 7.571], [9.933, 0.17, 5.279], [6.235, 1.274, 10.136], [9.016, 1.282, 5.996], [1.554, 3.418, 11.524], [6.062, 6.858, 5.772], [10.432, 0.554, 9.938], [9.345, 1.273, 7.616], [4.539, 5.926, 7.838], [3.473, 7.571, 9.624], [2.402, 7.455, 7.308], [8.672, 7.47, 11.1], [9.585, 5.311, 5.105], [0.703, 10.335, 11.158], [2.862, 5.689, 11.269], [4.741, 8.423, 7.359], [3.872, 8.216, 11.937], [8.321, 9.049, 11.355], [5.104, 2.772, 8.461], [6.803, 10.009, 14.068], [5.697, 9.625, 5.282], [1.774, 3.389, 7.815], [0.235, 5.658, 11.234], [5.662, 4.224, 6.347], [6.079, 4.455, 13.443], [3.788, 7.325, 8.114], [7.457, 9.538, 9.995], [4.386, 4.487, 23.559], [7.886, 9.74, 23.577], [6.136, 1.823, 22.462], [7.886, 0.708, 22.185], [2.745, 7.372, 20.372], [3.436, 0.933, 16.23], [6.137, 8.445, 23.946], [4.387, 3.234, 21.974], [7.889, 8.489, 21.992], [9.635, 4.585, 20.205], [6.51, 2.884, 15.851], [6.134, 5.635, 23.992], [6.132, 0.389, 23.998], [9.575, 2.055, 20.187], [0.922, 1.599, 18.321], [2.83, 6.082, 18.71], [4.386, 8.735, 19.863], [6.141, 6.021, 18.575], [4.749, 9.982, 18.1], [4.386, 0.707, 22.177], [9.585, 6.015, 18.7], [0.806, 3.283, 19.726], [4.385, 9.742, 23.574], [0.885, 0.708, 22.178], [0.886, 4.489, 23.564], [7.916, 3.49, 19.822], [4.388, 8.487, 21.99], [6.19, 0.77, 18.803], [7.884, 4.487, 23.562], [0.284, 4.365, 18.001], [2.636, 0.391, 23.995], [1.01, 7.108, 18.624], [6.151, 7.334, 20.278], [4.42, 4.829, 18.349], [2.637, 7.077, 22.471], [9.632, 3.195, 23.938], [6.11, 9.889, 20.266], [5.253, 0.016, 14.292], [4.344, 3.436, 19.854], [0.841, 8.693, 19.895], [9.639, 8.448, 23.948], [7.864, 8.683, 19.937], [2.86, 7.794, 15.363], [7.89, 7.39, 18.331], [7.886, 5.963, 22.179], [9.635, 1.826, 22.466], [8.278, 5.099, 15.17], [9.637, 7.078, 22.472], [2.638, 5.636, 23.992], [7.759, 9.976, 18.331], [2.588, 9.859, 19.769], [9.587, 7.347, 20.327], [2.647, 2.082, 20.213], [2.637, 3.196, 23.93], [0.881, 3.235, 21.98], [9.637, 0.391, 23.999], [2.636, 1.824, 22.46], [7.885, 3.236, 21.977], [6.167, 4.573, 20.074], [9.636, 5.636, 23.992], [0.887, 5.96, 22.178], [0.107, 8.711, 15.369], [0.886, 8.486, 21.99], [9.604, 0.622, 18.588], [0.886, 9.742, 23.573], [6.136, 7.078, 22.47], [6.134, 3.193, 23.931], [2.833, 0.779, 18.235], [6.246, 2.086, 20.325], [6.001, 6.089, 16.451], [4.387, 5.96, 22.174], [2.636, 8.448, 23.944], [7.007, 8.992, 15.315], [2.463, 4.548, 19.93], [8.264, 1.831, 15.853], [4.525, 2.013, 18.42], [7.898, 4.855, 18.262], [4.02, 6.271, 13.549], [2.343, 9.434, 17.225], [4.467, 2.108, 14.873], [2.104, 5.984, 16.778], [4.412, 7.371, 18.363], [8.696, 8.638, 16.566], [9.923, 6.724, 16.723], [10.406, 4.813, 15.872], [4.202, 9.398, 15.986], [1.232, 8.032, 16.574], [3.332, 2.375, 13.243], [3.023, 5.679, 15.033], [10.455, 9.235, 18.029], [7.895, 2.014, 18.1], [1.457, 5.03, 14.411], [9.63, 9.906, 20.231], [6.531, 4.754, 15.291], [9.626, 2.868, 15.428], [4.16, 4.26, 15.443]]}, "structure_after_r2SCAN": {"cell_angstrom": [10.5, 10.5, 29.0], "elements": "Si O O O O O Si Si Si O O Si O O O O Si O Si O O Si Si O O O Si O O Si O O Si Si O Si O Si O O Si Si Si O O O O O Si O O O O O O O O O Si O O O Si O Si O Si O O O Si O Hf Hf Hf O O O O O O O O O O O O Hf Hf Hf O O Hf Hf Hf O Hf Hf O Hf Hf O O O O O Hf O O O Hf Hf O Hf O O O Hf O Hf O O O O O O O O Hf O O O O O O Hf Hf Hf O Hf O O O O O O Nb O O O O Tm O O Tm O Tm Tm Nb O Nb O O O O Nb O O", "tags": "111000101110100101011000000101000111100011001001010100101011011010010101222211222112211111121122212121211122111121112212211112222212212122211122111111111111111111111111", "positions_angstrom": [[9.278, 5.843, 10.951], [9.034, 5.114, 9.551], [4.814, 9.71, 9.922], [1.648, 9.165, 5.379], [3.771, 7.743, 5.001], [7.476, 1.032, 5.642], [2.69, 2.104, 11.922], [8.667, 5.42, 8.055], [6.584, 4.772, 11.866], [1.559, 0.902, 12.038], [6.033, 3.641, 10.852], [5.131, 8.196, 5.788], [9.934, 9.538, 11.744], [7.151, 5.95, 7.935], [3.136, 3.356, 6.944], [8.003, 0.404, 14.309], [9.757, 3.975, 6.033], [8.181, 5.094, 11.893], [4.71, 3.02, 6.916], [3.81, 2.069, 10.689], [1.807, 4.355, 9.153], [0.182, 9.459, 5.995], [2.316, 7.725, 5.698], [6.136, 0.165, 7.664], [9.752, 8.157, 5.658], [8.655, 4.036, 7.222], [6.038, 0.501, 6.105], [2.076, 9.415, 10.646], [9.465, 2.635, 5.228], [1.718, 4.746, 10.753], [4.958, 1.707, 5.978], [1.26, 6.576, 5.278], [10.224, 6.617, 5.843], [3.6, 8.846, 10.575], [5.705, 6.094, 11.473], [5.262, 2.465, 10.044], [9.381, -0.286, 16.496], [5.891, 5.716, 6.946], [1.317, 1.88, 8.246], [0.708, 3.971, 6.75], [6.239, 10.33, 9.321], [4.185, 6.452, 11.948], [0.189, 0.71, 8.405], [9.818, 6.382, 7.414], [7.442, 9.067, 12.555], [0.458, 9.828, 7.571], [9.933, 0.17, 5.279], [6.313, 1.239, 10.102], [9.016, 1.282, 5.996], [1.747, 3.384, 11.606], [6.062, 6.858, 5.772], [10.51, 0.499, 9.942], [9.345, 1.273, 7.616], [4.539, 5.926, 7.838], [3.496, 7.551, 9.628], [2.402, 7.455, 7.308], [8.85, 7.402, 10.923], [9.585, 5.311, 5.105], [0.782, 10.291, 11.167], [3.02, 5.613, 11.193], [4.741, 8.423, 7.359], [3.988, 8.083, 11.963], [8.441, 8.94, 11.263], [5.104, 2.772, 8.461], [7.039, 9.582, 14.057], [5.697, 9.625, 5.282], [1.774, 3.389, 7.815], [0.366, 5.577, 11.211], [5.662, 4.224, 6.347], [6.334, 4.28, 13.4], [3.788, 7.325, 8.114], [7.564, 9.506, 9.945], [4.662, 3.761, 23.541], [8.162, 9.014, 23.56], [6.412, 1.097, 22.445], [8.162, -0.018, 22.167], [3.031, 6.639, 20.35], [3.645, 0.394, 16.246], [6.414, 7.72, 23.929], [4.663, 2.508, 21.957], [8.166, 7.763, 21.974], [9.918, 3.882, 20.2], [6.772, 2.329, 15.756], [6.41, 4.909, 23.974], [6.409, -0.337, 23.981], [9.834, 1.351, 20.169], [1.172, 0.922, 18.324], [3.085, 5.374, 18.659], [4.639, 8.021, 19.837], [6.424, 5.334, 18.57], [4.99, 9.313, 18.071], [4.662, -0.019, 22.159], [9.865, 5.33, 18.703], [1.084, 2.596, 19.722], [4.662, 9.016, 23.556], [1.162, -0.018, 22.16], [1.162, 3.763, 23.547], [8.188, 2.79, 19.818], [4.664, 7.761, 21.973], [6.448, 0.073, 18.794], [8.161, 3.761, 23.545], [0.649, 3.734, 18.024], [2.912, -0.334, 23.977], [1.289, 6.455, 18.606], [6.419, 6.627, 20.262], [4.71, 4.143, 18.33], [2.914, 6.351, 22.454], [9.909, 2.469, 23.92], [6.355, 9.182, 20.246], [5.505, -0.395, 14.342], [4.627, 2.755, 19.841], [1.102, 8.014, 19.89], [9.915, 7.722, 23.93], [8.131, 7.994, 19.932], [3.085, 7.231, 15.377], [8.174, 6.713, 18.342], [8.163, 5.237, 22.161], [9.911, 1.1, 22.449], [8.639, 4.379, 15.112], [9.914, 6.352, 22.455], [2.914, 4.91, 23.974], [8.021, 9.291, 18.339], [2.852, 9.149, 19.753], [9.871, 6.647, 20.32], [2.923, 1.371, 20.196], [2.913, 2.47, 23.912], [1.158, 2.509, 21.963], [9.913, -0.335, 23.981], [2.912, 1.098, 22.443], [8.162, 2.51, 21.96], [6.441, 3.873, 20.068], [9.912, 4.91, 23.975], [1.164, 5.234, 22.161], [0.316, 8.052, 15.362], [1.163, 7.76, 21.973], [9.866, -0.061, 18.563], [1.162, 9.016, 23.556], [6.413, 6.352, 22.453], [6.411, 2.468, 23.914], [3.082, 0.127, 18.25], [6.531, 1.374, 20.318], [6.433, 5.514, 16.464], [4.664, 5.234, 22.156], [2.912, 7.722, 23.927], [7.256, 8.469, 15.222], [2.756, 3.843, 19.908], [8.559, 1.265, 15.898], [4.807, 1.338, 18.422], [8.19, 4.168, 18.276], [4.177, 5.965, 13.48], [2.573, 8.841, 17.204], [4.662, 1.635, 14.904], [2.352, 5.358, 16.711], [4.664, 6.673, 18.33], [8.887, 7.974, 16.548], [10.171, 6.06, 16.726], [10.775, 4.184, 15.859], [4.402, 8.871, 15.948], [1.44, 7.413, 16.584], [3.501, 2.095, 13.286], [3.293, 5.193, 14.944], [10.698, 8.556, 18.003], [8.136, 1.355, 18.086], [1.741, 4.523, 14.32], [9.9, 9.216, 20.213], [6.862, 4.212, 15.231], [10.052, 2.179, 15.622], [4.501, 3.832, 15.374]]}, "notes_on_the_results": {"known_limit": "Where our DFT code holds a lanthanide's 4f shell in the core, it uses pslibrary's PAW files with an added f projector. That projector was set by agreement with VASP, so a repeat in VASP isn't wholly independent. "}, "run_times": ["melt and quench of 2 cells with the learned potential PET-MAD, 64 runs (168 atoms): 2,195 to 6,364 s each on 4 vCPUs (AMD EPYC, Intel Xeon).", "r²SCAN relaxation in our DFT code, 128 runs (168 atoms): 156 to 834 s each on 16 vCPUs (AMD EPYC, Intel Xeon).", "HSE06 single point in our DFT code, 4 runs (168 atoms): 662 to 961 s each on 16 vCPUs (AMD EPYC)."]}